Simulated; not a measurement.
{"formula": "Sr2Pd4InSn3", "space_group": "P-4m2", "property": "optical response and colour of a metal", "method": {"name": "r²SCAN", "program": "dft", "known_error": "In our tests on 21 metals, its reflectance near 633 nm missed the measured one by 4 percentage points in the median, but by 19 to 28 in copper, TiN and AuAl₂, and in an earlier test by 38 in VN."}, "notes": ["The spectrum is that of independent particles, without local fields or spin–orbit coupling. The free electrons' damping isn't calculated, but taken as 0.1 eV. The transitions between bands are smeared by 0.1 eV, and their lifetimes, which would smooth peaks and dips, are left out.", "A reflectance is a flat surface's at normal incidence, and the colour is that of its mirror reflection in daylight. They and ε are means over polarisations. The film is free-standing and has that mean ε, and the sunlight is AM1.5G. The sphere is far smaller than the wavelength, and a value for a range is a mean over photon energy.", "The lowest plasmon is taken as the first energy at which ε₁ rises through zero with an ε₂ under 2, or under 5 if that zero is sharp. The strongest peak of energy loss can lie far higher. Over 8 eV ε₁ often grazes zero, so the plasmon can be many eV wide, and another zero could have counted. Its energy hasn't been tested against measurement."], "values": {"unscreened_plasma_energy_of_free_electrons_eV": 4.84, "least_unscreened_plasma_energy_over_polarisations_eV": 3.94, "polarisation_of_plasmon_and_onset": "across c", "lowest_plasmon_eV": 11.72, "interband_onset_eV": null, "reflectance_percent": {"450 nm": 45, "550 nm": 68, "633 nm": 73, "650 nm": 73}, "permittivity_at_633_nm": {"ε1": -13, "ε2": 10}, "interband_ε2": {"0.5 eV": 71, "0.75 eV": 48, "1 eV": 30, "1.25 eV": 21, "1.5 eV": 18, "2 eV": 9.1, "3 eV": 5.2, "5 eV": 5.9}, "plasmonic_quality_−ε1/ε2_at_633_nm": 1.2, "colour_CIELAB": {"L*": 86, "a*": -3, "b*": 20, "C*": 20}, "sunlight_absorbed_by_an_opaque_piece_percent": 32, "daylight_through_a_10_nm_film_percent": 45, "width_of_hyperbolic_range_eV": 0.0, "absorption_of_a_small_sphere_in_water_um2_per_um3": {"400 to 700 nm": 38, "700 to 1350 nm": 4.9}, "mean_interband_ε2_from_800_to_2500_nm": 34}, "structure": {"cell": {"a": 4.644, "c": 10.786}, "sites": [["Sr", "2g", 0, 0.5, 0.2437], ["Pd", "1a", 0, 0, 0], ["Pd", "1b", 0.5, 0.5, 0], ["Pd", "2g", 0, 0.5, 0.6321], ["In", "1c", 0.5, 0.5, 0.5], ["Sn", "1d", 0, 0, 0.5], ["Sn", "2g", 0, 0.5, 0.8784]], "relaxed_in": "r²SCAN", "starting_structure": "a calculated one from the Alexandria database"}, "ground_state": {"method": "r²SCAN", "program": "dft", "energy_above_hull_meV_per_atom": 0, "magnetic_order": "none"}, "notes_on_the_results": {"notes": ["The free electrons' plasma energy is 4.84 eV (5.2 across c and 3.9 along c). The plasmon is given for light polarised across c, where the crystal conducts best. That polarisation's ε₁ first rises through zero at 3.68 eV, but with an ε₂ of 4.8 that is too damped to count as a plasmon. With such a loss a zero counts only if its width is under a fifth of its energy, and this one's width is 2.38 eV. The lowest zero that is sharp, or has little loss, is the plasmon at 11.72 eV.", "Up to 8 eV, the mean ε₂ of the transitions between bands has a local peak of 6.4 at 4.6 eV. For light polarised across c, the ε₂ of the transitions between bands is already over 1 at 0.3 eV, the lowest energy that is looked at, so no onset is given. A clear window, in which it stays under 1 just above the plasmon, is looked for only where the plasmon lies under 5 eV.", "Between 0.5 and 5 eV, a small sphere of it in water absorbs with its most prominent peak at 2.68 eV, where its cross-section for each volume is 70 μm² per μm³ and ε is −3.3 + 3.0i for the polarisation that absorbs most. The sphere's plasmon needs ε₁ near −3.5 and a small ε₂.", "From 3.23 eV to 3.67 eV, ε₁ is negative for one polarisation and positive for another, and that is the widest of several such stretches. But to count as hyperbolic it has to be larger in size than ε₂ in both, and no such range is 0.05 eV wide. Within that stretch it comes nearest at 3.35 eV, where ε is −0.75 + 5.3i across c and 0.56 + 3.7i along c."]}, "run_times": {"this_property": ["r²SCAN single point with independent-particle optics (10 atoms, 256 k-points, 128-point k-mesh for the optics, 174 bands, k·p interpolation between the k-points): 3.0 min on 4 vCPUs (AMD EPYC)."]}}